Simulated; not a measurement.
{"film": "amorphous In–Ga–Zn oxide (In:Ga:Zn = 2:3:1)", "defect": "one added F", "series": "Added F atoms in amorphous In–Ga–Zn oxide (In:Ga:Zn = 2:3:1), from site to site", "method": "Plane-wave PAW DFT in our DFT code, at the one k-point (¼, ¼, ¼) and at the film's own fixed lattice. r²SCAN found the structures, with the middle of a smooth cutoff at 330 eV in the searches and then at 540 eV. HSE06, DD-PBE0 and HISS are single points at those structures, at 510 eV. DD-PBE0 has 1/ε∞ = 0.282 of exact exchange, by the film's calculated ε∞, and HISS is a double range-separated hybrid. An even number of electrons was relaxed without spin, and then tested for a lower magnetic state in r²SCAN, but not in the hybrids. \"HSE06, relaxed\" is no single point, but has each structure converged again in HSE06. At each charge DFT relaxed starting structures about the site. Where a first round of those gave a form of the wanted sort, with an even number of electrons, a learned potential proposed more. The lowest form of that sort was taken, which needn't be the lowest in the cell. Where hops were searched, it then settled, step by step, into any lower minimum that it reaches with its charge kept, either over less than 0.2 eV or, if that minimum is no hop away, by a way no higher than its lowest hop. The film wasn't annealed about it. Only the ion F⁻ was searched, between the film's atoms or in the place of an O that it pushes out. The first starts lay within about 3.5 Å of the chosen O, and were followed wherever they relaxed to. A formation energy has the Fermi level at the same method's conduction edge, counts F from ½F₂ at rest, and has Kumagai and Oba's correction for a charge's images. The edges are from a 2×2×2 mesh through Γ. Electrons that spread over more than a quarter of the atoms are the band's, and give no value. Atoms' charges and spins, lengths and harmonic wavenumbers are r²SCAN's, the last with all but the defect's own atoms held. A free energy adds the ideal gases, those atoms' modes and an O₂'s spin states, less the chosen O's three modes for each O of the film that those atoms include or replace, and no other change in the film's vibrations or edges. To see whether the glass itself had relaxed, each of r²SCAN's forms was undone and relaxed, which can miss a gain. A form one hop away wasn't, and may include one. It's the end of a hop that was recorded, and others may end lower. In, Ga and Zn count as bonded to O, F or N within 2.65, 2.35 and 2.5 Å, and to Cl within 0.35 more. Two anions are bonded within 2.1 Å, or 2.3 with Cl. A metal's count of O leaves out an added O₂. Its bond to O is broken or made if it passes that length by 0.15 Å on both sides. Coordinates are in Å from the middle of the defect's anions, or from the O that has most of a lone hole, as are a form's distances to the chosen site and to other forms. The film's change leaves out any atom that is added or taken out, with its bonds.", "film's_making": "The film is modelled by 8 cubic, periodic and stoichiometric cells of 174 atoms, with no surface and no hydrogen of their own. A learned potential cooled each from a melt, at 10 K/ps from 1,900 to 700 K, at no pressure. r²SCAN relaxed the cells to zero pressure, though a cube keeps a shear stress of about 1 GPa, and aged them: it put a vacancy (neutral, and +2) or a proton at each O, or a hydride beside each metal atom, relaxed, undid that and relaxed again, and kept any form that was over 0.04 eV lower with no O–O or metal–metal bond. A wider search can still find lower ones. A sputtered or ALD film isn't made so, and its structure may differ.", "known_errors": "At 30 sites of ten such defects in three compositions, r²SCAN's search was repeated with up to twice the starts and other random shakes. Of their 55 forms, 51 kept their energy within 0.05 eV. The other four differed by 0.3 to 0.5 eV (20 to 35% of r²SCAN's mean gap), two each way, so a search can miss a lower form. In cells four times as large, relaxed again in r²SCAN at the lower cutoff and with no new search, 55 formation energies moved by 0.13 eV, and 39 levels by 0.12 (root mean squares; both about 9% of that gap). Those of charged added O, of two holes and of two trapped electrons moved by up to 0.5. At the same structures, 16 r²SCAN levels differed in VASP by 0.04 eV, and 47 formation energies by 0.08 (root mean squares; 3 and 6% of that gap).", "lab_check": "No energy or level of this defect in an amorphous film was compared with a measurement, so those and their trends with composition are unchecked. In crystals, the enthalpies of making ZnF₂ and GaF₃ from their metals' oxides and F₂, with O₂ given off, were compared with measured ones, at 298 K and with r²SCAN's harmonic modes. HSE06's were 2.5% off (0.05 eV for each F; a root mean square), within our bar of 0.2 eV, r²SCAN's and DD-PBE0's 3%, and HISS's 6%. HSE06's gap of amorphous InGaZnO₄ is 21% under measured ones, and DD-PBE0's and HISS's are 8 to 9% over.", "cell": {"atoms": "In24 Ga36 Zn12 O102", "side_Å": 13.03, "film's_density_g/cm³": 5.81}, "site": "cell 1, site 162, an O that was chosen at random, apart from its cell's others", "cell's_gap_eV": {"r²SCAN": 1.36, "HSE06": 2.52, "DD-PBE0": 3.54, "HISS": 3.45, "HSE06, relaxed": 2.57}, "calculated_static_permittivity_in_the_correction": 12.9, "charges": [{"charge": "−1", "starting_structures": "54", "it_is": "a fluoride ion", "its_anions": [{"atom": "F", "its_metals_(and_how_many_O_each_has)": "Ga at 2.02 Å (5 O), Zn at 2.11 Å (5 O)", "Bader_charge_e": -0.81}], "from_the_chosen_site_Å": 5.14, "film's_change": {"furthest_move": "O by 0.93 Å", "move_over_0.5_Å": "1 O", "bonds_broken": "1 Zn–O", "bonds_made": "1 In–O"}, "atoms_within_3.5_Å_xyz": "F 0.00 0.00 0.00; Ga -0.39 -0.68 1.86; Zn -1.01 1.85 -0.19; Ga -0.08 -0.87 -2.31; O -1.41 1.06 1.80; O -0.95 0.78 -2.24; O 1.14 0.22 2.52; O 1.50 -1.61 -1.75; O 0.23 -2.42 1.43; O 2.95 0.47 0.07; O -1.29 -2.16 -1.62; O -2.34 -1.32 1.33; Zn 2.53 -0.83 1.73; O -2.98 1.18 -0.38; O 0.80 2.85 -1.36; Ga 2.44 2.14 -0.63; In 1.23 -3.11 -0.24; Ga -2.57 -2.17 -0.27; Ga 3.08 -0.64 -1.45", "its_own_atoms'_wavenumbers_cm⁻¹": [348, 291, 176], "formation_energy_eV": {"r²SCAN": -3.16, "HSE06": -3.06, "DD-PBE0": -3.53, "HISS": -3.66, "HSE06, relaxed": -3.09}, "of_which_the_images'_correction_in_r²SCAN_eV": 0.12, "to_add_for_a_free_energy_eV": {"against": "1 bar of F₂", "100 °C": 0.32, "250 °C": 0.44}}], "note_on_the_runs": "A run of rough relaxations has up to four, with the time of all and the steps of the longest.", "run_times": ["rough r²SCAN relaxations of a search, in our DFT code, 16 runs (174 to 175 atoms): 132 to 882 s each on 4 vCPUs (AMD EPYC, Intel Xeon).", "relaxations with a learned potential, and not DFT (175 atoms): 9 s on one shared H100.", "r²SCAN relaxation and single point, in our DFT code (175 atoms): 396 s on 8 vCPUs (Intel Xeon).", "single points in HSE06, DD-PBE0, HISS, with the search for lower states, in our DFT code (175 atoms): 57 s on one H100.", "HSE06 relaxation and single point, in our DFT code (175 atoms): 22 s on one H100.", "r²SCAN force constants by finite differences, in our DFT code, 2 runs (174 to 175 atoms): 268 to 302 s each on 8 vCPUs (AMD EPYC, Intel Xeon).", "the molecule F₂ in each method, with its modes, in our DFT code (2 atoms): 118 s on 8 vCPUs (AMD EPYC).", "rough r²SCAN relaxations of a search, in our DFT code (174 atoms): 13 s on one H200.", "r²SCAN relaxation and single point, in our DFT code (174 atoms): 17 s on one H200.", "single points in HSE06, DD-PBE0, HISS, with the search for lower states, in our DFT code (174 atoms): 57 s on one H200.", "HSE06 relaxation and single point, in our DFT code (174 atoms): 25 s on one H200.", "single points in r²SCAN, HSE06, DD-PBE0, HISS, with the search for lower states, in our DFT code (174 atoms): 138 s on one H200.", "single points in HSE06, with the search for lower states, in our DFT code (174 atoms): 40 s on one H200."]}